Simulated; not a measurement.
{"formula": "Hf5Fe4Ru", "space_group": "P4/mmm", "property": "magnetic ground state among collinear orders", "method": {"name": "r²SCAN", "program": "dft", "known_error": "On metals of V to Ni other than oxides and halides in our tests, it told rightly whether a magnet has a net moment or is an antiferromagnet in 82 of 96, made strong magnets' net moments 14% too large on average, and gave moments to 13 of 22 that have no magnetic order. Its competing phases and elements may have used any of our builds. Put on one zero, their energies agreed within 0.13 meV per atom in nine of ten, but about one magnetic run in fifty ended in another state."}, "notes": ["The moments are spins alone, and a site's is that within a sphere whose radius is about 0.4 of its atom's shortest bond.", "A label such as Hf3 counts that element's sites, in the structure's order.", "The values with spin–orbit coupling rest on a further run, with no atom moved and the spins started along c. All the others leave it out.", "r²SCAN puts the magnetic metals Cr, Fe and Co too low in energy beside many of their compounds, so one that has been made can seem unstable, most of all where that element is among its competing phases.", "Plain r²SCAN's moments in the antiferromagnetic metals that we tested were about right where the measured ones are large, but 1 to 2 μB too high where those are about 2 μB or less. Plain r²SCAN also gives moments, small or large, to many metals that have no magnetic order."], "caution": "Some of these results are doubtful; see the notes after them.", "structure": {"cell": {"a": 3.169, "c": 15.673}, "sites": [["Hf", "1a", 0, 0, 0], ["Hf", "2g", 0, 0, 0.1977], ["Hf", "2g", 0, 0, 0.3954], ["Fe", "2h", 0.5, 0.5, 0.0992], ["Fe", "2h", 0.5, 0.5, 0.2975], ["Ru", "1d", 0.5, 0.5, 0.5]], "relaxed_in": "r²SCAN", "starting_structure": "a calculated one from the Alexandria database"}, "values": {"magnetic_order": "antiferromagnetic", "kind_of_order_is_decided_in_this_method": true, "net_moment_μB_per_formula_unit": 0.0, "site_moments_μB": {"Hf3": [0.13, -0.13], "Fe1": [1.1, -1.1], "Fe2": [1.02, -1.02]}, "with_spin_orbit": {"sizes_of_spin_moments_μB": {"Fe": 0.98}}, "without_it_on_the_same_k_points": {"sizes_of_spin_moments_μB": {"Fe": 0.99}}, "list_of_orders": [{"order": "the ground state's order (spins opposed in all of the Fe1–Fe1 pairs at 3.11 Å, all of the Fe1–Fe2 pairs at 3.11 Å, none of the Fe1–Fe1 pairs at 3.17 Å, none of the Fe2–Fe2 pairs at 6.33 Å and all at 6.36 Å)", "energy_meV_per_magnetic_atom": -8.8}, {"order": "spins opposed in all of the Fe1–Fe1 pairs at 3.11 Å, all of the Fe1–Fe2 pairs at 3.11 Å, none of the Fe1–Fe1 pairs at 3.17 Å, none of the Fe2–Fe2 pairs at 6.33 Å and none at 6.36 Å", "energy_meV_per_magnetic_atom": -7.7}, {"order": "spins opposed in none of the Fe1–Fe1 pairs at 3.11 Å, all of the Fe1–Fe2 pairs at 3.11 Å, none of the Fe1–Fe1 pairs at 3.17 Å, none of the Fe2–Fe2 pairs at 6.33 Å and all at 6.36 Å", "energy_meV_per_magnetic_atom": -0.6}, {"order": "spins opposed in none of the Fe1–Fe1 pairs at 3.11 Å, all of the Fe1–Fe2 pairs at 3.11 Å, none of the Fe1–Fe1 pairs at 3.17 Å, none of the Fe2–Fe2 pairs at 6.33 Å and none at 6.36 Å", "energy_meV_per_magnetic_atom": 0}]}, "ground_state": {"method": "r²SCAN", "program": "dft", "energy_above_hull_meV_per_atom": 52}, "notes_on_the_results": {"notes": ["By their coarse meshes of k-points, the list's energies can be several meV off.", "Spins are opposed in all of the Fe1–Fe1 pairs at 3.11 Å and in all of the Fe1–Fe2 pairs at 3.11 Å. The spins form alternating (001) layers, 3.1 to 6.3 Å apart.", "This is the lowest state found from 32 collinear starts. The list's distances and energies, per Fe, are from rougher runs with fewer k-points, on the structure relaxed from parallel spins. With the two compared states relaxed and with the full k-points, this state lies 9.2 meV per Fe below the state that parallel spins led to. Some spins of a parallel start turned over by themselves, so there is no relaxed parallel state to compare with. The list leaves out further states, from +1.7 up."]}}